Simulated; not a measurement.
{"formula": "Rb2AgCuCl6", "space_group": "I4/mmm", "property": "plasma frequency and Fermi velocity", "method": {"name": "r²SCAN+U+rVV10 (U = 3 eV on Cu)", "program": "The DFT code and BoltzTraP2 26.3.1", "known_error": "In our tests on 28 metals, its plasma frequencies missed the measured ones by 13% in the median and were mostly too high, most of all in the magnets Fe and FeSn, at 1.7 and 2.6 times the measured."}, "notes": ["BoltzTraP2 interpolated the bands from 505 irreducible k-points. The sums over the Fermi surface are at 300 K, without spin–orbit coupling, averaged over magnetic domains. The plasma frequency is Drude's, unscreened. All electrons are taken to have one mean free path λ, which isn't calculated. Correlations that make electrons heavier are left out.", "These figures depend on the U, and this method can leave a real Mott insulator metallic.", "These are the figures of the magnetic order that is given, and can change much with that order.", "The remaining notes are on the crystal's structure and ground state.", "r²SCAN+U+rVV10 can choose the wrong magnetic order, or give one to a crystal that really has none."], "caution": "The crystal's structure or ground state is in some doubt; see the notes after the results.", "values": {"plasma_frequency_eV": 1.69, "rms_fermi_velocity_1e5_m_per_s": 4.06, "resistivity_times_mean_free_path_1e-16_ohm_m2": 71.7, "lowest_plasma_frequency_eV": 1.43, "highest_plasma_frequency_eV": 1.81, "resistivity_times_mean_free_path_along_best_axis_1e-16_ohm_m2": 63.4, "resistivity_times_mean_free_path_along_worst_axis_1e-16_ohm_m2": 97.0}, "structure": {"cell": {"a": 6.956, "c": 10.167}, "sites": [["Rb", "4d", 0, 0.5, 0.25], ["Ag", "2a", 0, 0, 0], ["Cu", "2b", 0, 0, 0.5], ["Cl", "4e", 0, 0, 0.2382], ["Cl", "8h", 0.2671, 0.2671, 0]], "relaxed_in": "r²SCAN+U+rVV10 (U = 3 eV on Cu)", "starting_structure": "a calculated one from the Alexandria database"}, "ground_state": {"method": "r²SCAN+U+rVV10", "program": "dft", "energy_above_hull_meV_per_atom": 9, "magnetic_order": "antiferromagnetic"}, "notes_on_the_results": {"notes": ["The plasma frequency is 1.81 eV in the ab plane and 1.43 along c, with a root mean square of 1.69. On their own k-mesh, these sums have 0.16 states per eV and atom at the Fermi level.", "The resistivity times λ is 63.4 × 10⁻¹⁶ Ω m² in the ab plane and 97.0 along c, with a harmonic mean of 71.7.", "The remaining notes are on the crystal's structure and ground state.", "In its magnetic order, a distortion strains the crystal by up to 1.2% and shifts atoms by up to 0.06 Å, which is averaged out in the structure that is given.", "The crystal comes out as a metal with its U, which suits insulators: a U favours moments, and an order of charges or orbitals that would open a gap can be missed."]}, "run_times": {"this_property": ["r²SCAN+U+rVV10 single point with band energies, 8 runs (20 atoms, 216 k-points, spin-polarised): from 43 s (bands at 203 k-points) to 4.6 min (bands at 320 k-points) on 16 vCPUs, summing to 13 min.", "BoltzTraP2, band interpolation and Boltzmann transport, 4 runs (20 atoms, 8 bands): from 2 s (93 irreducible k-points) to 3 s (505 irreducible k-points) on 4 vCPUs (AMD EPYC), summing to 11 s.", "Together these used 3.5 vCPU-hours."]}}